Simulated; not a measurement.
{"formula": "BiTe", "space_group": "P-3m1", "property": "vacancy", "of": {"defect": "Te vacancy", "site": ["Te", "2d", "1/3", "2/3", 0.0593], "charge": 0}, "method": {"name": "r²SCAN+rVV10 supercell, relaxed in a fixed cell", "program": "dft", "known_error": "In 25 pure metals the vacancy's energy was 0.3 eV from the measured one on average and up to 1.1 eV off; no alloy or metallic compound was checked, and of magnetic compounds only two oxides, whose O vacancies were 0.3 and 0.9 eV too high."}, "notes": ["It is in a supercell of 84 atoms that repeats every 11.7 Å.", "In the compound the chemical potential of Te is at most its element's, and wherever it is lower, the vacancy costs less by as much.", "An element's sites are numbered in the order in which the structure lists them.", "The values leave out spin–orbit coupling."], "caution": "The crystal's structure or ground state is in some doubt; see the notes after the results.", "structure": {"cell": {"a": 4.422, "c": 24.746}, "sites": [["Bi", "2c", 0, 0, 0.1277], ["Bi", "2d", "1/3", "2/3", 0.2911], ["Bi", "2d", "1/3", "2/3", 0.5335], ["Te", "2c", 0, 0, 0.3604], ["Te", "2d", "1/3", "2/3", 0.0593], ["Te", "2d", "1/3", "2/3", 0.7902]], "relaxed_in": "r²SCAN+rVV10", "starting_structure": "a measured one from the Crystallography Open Database"}, "values": {"formation_energy_with_its_atom_put_in_its_element_eV": 1.82, "the_same_with_no_atom_moved_eV": 1.92, "element_as": "trigonal Te (space group P3_121)", "change_of_net_moment_muB": 0.0}, "ground_state": {"method": "r²SCAN+rVV10", "program": "dft", "energy_above_hull_meV_per_atom": 4, "magnetic_order": "none"}, "notes_on_the_results": {"notes": ["Of the sites that DFT relaxed, the cheapest is Te2.", "Relaxing moves the nearest atoms: 3 Bi by 0.14 Å inwards on average.", "A learned potential (PET-OMat) gave DFT its first guesses, and found no other low minimum by pushing the atoms around this vacancy. Also relaxed: Te1, 0.05 eV higher (its largest move is Bi's 0.44 Å); Te3 from its first guess, 0.27 eV higher (its largest move is Bi's 0.30 Å); Te3 from a pushed guess, 0.30 eV higher (its largest move is Bi's 0.54 Å and its shortest new contact is Bi–Bi at 3.50 Å).", "The remaining notes are on the crystal's structure and ground state.", "The ground state's bands, in r²SCAN+rVV10, touch or overlap only slightly, and that functional can close a real gap.", "Spin–orbit coupling takes the ground state's density of states at the Fermi level from 0.02 to 0.07 per eV per atom."]}, "run_times": {"this_property": ["The learned potential PET-OMat, relaxations of a supercell with a vacancy (83 atoms, 3 defect positions): 60 s on 16 vCPUs (AMD EPYC).", "r²SCAN+rVV10 relaxation in a fixed cell, 6 runs (4 k-points): from 65 s (83 atoms, 5 steps) to 2.6 min (83 atoms, 13 steps) on 16 vCPUs (AMD EPYC), summing to 9.7 min.", "r²SCAN+rVV10 single point, 15 runs (83 atoms): from 42 s (4 k-points) to 3.8 min (24 k-points) on 16 vCPUs (AMD EPYC), summing to 23 min.", "r²SCAN+rVV10 single point, 2 runs (12 atoms): 11 s (28 k-points) and 33 s (168 k-points) on 4 vCPUs (AMD EPYC).", "Together these used 9.1 vCPU-hours.", "Its runs, timed or not, include those on the perfect crystal, but not any shared ones behind its element's energy."]}}